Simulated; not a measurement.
{"formula": "Ba3MgTaNbO9", "space_group": "P3m1", "property": "Pockels effect", "method": {"name": "r²SCAN perturbation theory for χ⁽²⁾, the Raman tensors, the Born charges and the vibrations at Γ, in a clamped cell at 0 K and at low optical frequency", "program": "The DFT code, with our own scripts for combining those by Veithen, Gonze and Ghosez's formula", "known_error": "In our tests on ten bulk crystals with gaps over 1.5 eV in r²SCAN, a main entry was typically 16% from the measured one and 0.6 to 1.3 times it, but three or four times off against films of AlN and GaN, and other entries were rougher."}, "notes": ["r is in Voigt's notation, with x along a and z along c. Symmetry gives the entries that aren't listed, and all change sign in the inverted crystal.", "Each largest value is over all polarisations of the light and directions of the field. The field's sense, which isn't given, is the one that makes r positive, and its parts' signs follow that.", "A field E changes the refractive index n by −n³rE/2.", "A direction in square brackets is a lattice vector's.", "The values leave out spin–orbit coupling.", "The remaining notes are on the crystal's structure and ground state.", "In a wide-gap oxide of Ti, V, Nb, Ta, Mo or W, the gap in r²SCAN is typically 0 to 15% below the measured edge of absorption, by our tests."], "structure": {"cell": {"a": 5.783, "c": 7.101}, "sites": [["Ba", "1a", 0, 0, 0], ["Ba", "1b", "1/3", "2/3", 0.3362], ["Ba", "1c", "2/3", "1/3", 0.667], ["Mg", "1a", 0, 0, 0.5028], ["Ta", "1b", "1/3", "2/3", 0.8237], ["Nb", "1c", "2/3", "1/3", 0.1797], ["O", "3d", 0.1718, 0.8282, 0.6748], ["O", "3d", 0.4993, 0.5007, 0.9996], ["O", "3d", 0.8282, 0.1718, 0.3249]], "relaxed_in": "r²SCAN", "starting_structure": "a calculated one from the Materials Project"}, "values": {"largest_r_pm_per_V": 2.84, "largest_n3r_pm_per_V": 25.9, "largest_n3r_over_the_permittivity_along_the_field_pm_per_V": 0.77, "of_the_largest_r": {"light_polarised": "along [1 −1 1]", "field": "at θ = 72° from z and φ = −30° from x", "electrons_part_pm_per_V": 0.35, "ions_part_pm_per_V": 2.49, "clamped_permittivity_along_the_field": 34.6, "vibrations_that_give_most": [{"frequency_cm-1": 205, "part_pm_per_V": 1.81, "kinetic_energy": "68% on O, 17% on Ta and 13% on Nb"}]}, "of_the_largest_n3r_over_the_permittivity": {"light_polarised": "at θ = 56° from z and φ = −30° from x", "field": "at θ = 53° from z and φ = −30° from x", "refractive_index": 2.09, "r_pm_per_V": 2.69, "electrons_part_pm_per_V": 0.35, "ions_part_pm_per_V": 2.34, "clamped_permittivity_along_the_field": 31.7, "vibrations_that_give_most": [{"frequency_cm-1": 205, "part_pm_per_V": 1.52, "kinetic_energy": "68% on O, 17% on Ta and 13% on Nb"}]}, "r_pm_per_V": {"r51": 1.96, "r22": 1.27, "r13": 0.95, "r33": 0.75}, "electrons_parts_pm_per_V": {"r51": 0.22, "r22": 0.17, "r13": 0.21, "r33": 0.04}, "ions_parts_pm_per_V": {"r51": 1.75, "r22": 1.1, "r13": 0.74, "r33": 0.71}, "refractive_indices_for_light_polarised": {"across c": 2.099, "along c": 2.071}}, "ground_state": {"method": "r²SCAN", "program": "dft", "energy_above_hull_meV_per_atom": 0, "magnetic_order": "none"}, "notes_on_the_results": {"notes": ["The electrons' response keeps r²SCAN's own gap, which is about 3.6 eV on its k-mesh, though a mesh can miss the band edges. The cell is clamped, as above its acoustic resonances, so the part that a piezoelectric strain adds is left out.", "The product n³r is largest for about the same light and field as r."]}, "run_times": {"this_property": ["r²SCAN DFPT Raman tensors and χ⁽²⁾ with their ground state (15 atoms, 3×3×3 k-mesh, 180-point k-mesh for the density and further k-points of its own for the field's response): 57 s on 16 vCPUs (AMD EPYC).", "r²SCAN DFPT Γ-point phonons, permittivity and Born charges with their ground state (15 atoms, 4×4×4 k-mesh, further k-points of its own for the field's response): 3.1 min on 4 vCPUs (Intel Xeon Platinum 8259CL).", "Together these used 28 vCPU-minutes."]}}